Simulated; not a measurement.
{"reaction": "[Bi(H₂O)₈]³⁺ + NH₂OH ⇌ [Bi(NH₂OH)(H₂O)₇]³⁺ + H₂O", "what": "Binding of NH₂OH, to give Bi(III) with 1 × hydroxylamine, at a net charge of +3", "ligand": {"name": "hydroxylamine", "as_a_neutral_molecule": "NH₂OH", "SMILES_without_its_movable_protons,_and_with_its_donors_numbered": "[NH2:1][O-:2]"}, "about": "An equilibrium in water at 25 °C and infinite dilution, of the sort that decides what wet etches, cleans and polishes dissolve and keep in solution. A complex here has one central atom, and is given in its lowest form found, with whatever number of bound waters that has. Ions and ligands are crossed to fill series, so many of these species would really precipitate, polymerise or react further, or form too slowly to be seen, and none of that is considered.", "series": ["Binding of NH₂OH, to give M(III) with 1 × hydroxylamine, at a net charge of +3", "Binding of L, with a charge of 0, to give Bi(III) with 1 × L, at a net charge of +3", "Binding of NH₂OH, to give Bi(III) with n × hydroxylamine, at a net charge of +3"], "method": {"solvent": "There are two models of the water, both inside a continuum. The fuller one gives each solute 12 explicit outer waters, beyond any that are bound to its centre. The other has no outer waters. The continuum has no hydrogen bonds, and hydrates small or highly charged ions too weakly, so without outer waters a reaction that neutralises charge is often too favourable by many powers of ten.", "structures": "The learned potential OrbMol-v2, with a cheap continuum and corrections from DFT, searched the number of bound waters, the donors, the protons' places, the shape and the conformation. The lowest forms were then relaxed in B3LYP-D4 by PySCF, in C-PCM water with SMD's radii, with def2-SVP on H to F, def2-TZVP on heavier atoms (less the main groups' f functions), and diffuse functions on N, chalcogens and halogens. They were ranked by their free energy in ωB97M-V, the main method, less 8 kJ/mol for each bound water, which is our estimate of its gain from outer waters. The lowest was given outer waters, as were any close second and any likely form with one or two more bound waters, which may last only among outer ones. The lowest of those was then taken, by that method and the potential's vibrations, or by DFT's own where those were in doubt. It's used in every method. The model with no outer waters uses the form from which that cluster was begun, which needn't be its own lowest. Except under its clusters, a species is described below as it is with no outer waters.", "outer_waters": "The learned potential searched about 250 arrangements of the outer waters on that form, and B3LYP-D4 relaxed the whole of the likeliest cluster in which the solute keeps its protons and ligands. Its vibrations are from one-sided differences of DFT's forces, less the potential's estimate of their anharmonic error. A solute X has the chemical potential of X(H₂O)₁₂, less that of (H₂O)₁₂ at a twelfth of the liquid's concentration. One minimum so stands for the liquid's many arrangements. Bound waters may come off as it relaxes, which leaves more than 12 outer ones, and those further ones are subtracted at water's own chemical potential. The solute's conformation isn't searched again among the waters, so it may keep an inner hydrogen bond that they would really open. A free ligand, or an ion with only water's ligands, usually has the mean of two or three independent searches. Any CCSD(T) value with outer waters is ωB97M-V's, plus what CCSD(T) changes in the reaction without them, in which each proton is for this counted as H₃O⁺ less H₂O. There is none if a species has another form among the waters.", "free_energies": "All methods share the terms for nuclear motion: a rigid rotor with B3LYP-D4's unscaled harmonic vibrations, from differences of its forces, with Grimme's free-rotor entropy for modes under about 100 cm⁻¹. Small imaginary wavenumbers, which waters' nearly free turns often give, count as real. The terms include the spin's multiplicity and the symmetry number, which for a complex and its clusters is that of its donors on the nearest ideal polyhedron, halved if it's chiral and its ligand isn't. A linear complex has the whole molecule's, if that is larger. Other forms, conformers and orbital degeneracy aren't counted. Solutes are at 1 mol/L, and water is the pure liquid.", "energies": "Final energies are single points by PySCF, in the def2-TZVPD basis with density fitting, in SMD's continuum of water at 25 °C, with SMD18's radii for Br and I and at least 2 Å for each metal. Elements past Kr have def2's scalar-relativistic core potentials, and there is no other relativity, no spin–orbit coupling and no counterpoise correction. The second continuum is C-PCM, with 1.2 times the van der Waals radii (1.32 Å for H, and at least 2.4 Å for metals) and no surface tensions. The values in a vacuum are on the same structures. There most ions with two or more negative charges don't bind their last electrons, which only the basis holds in. CCSD(T) is a composite estimate of its basis limit in a vacuum, with ωB97M-V's solvation energy added: Hartree–Fock in quadruple zeta, MP2's correlation extrapolated from triple and quadruple zeta (both by PySCF), and Psi4's DLPNO-CCSD(T) less its local MP2 in triple zeta, with its normal cut-offs, but for a tight one on pairs and looser ones on triples. The bases are jun-cc-pV(n+d)Z for H, B to F and Al to Cl, cc-pwCVnZ for the d block, and aug-cc-pwCVnZ less its highest diffuse shell for the heavier p block, with core potentials from Cu on. The d block's outer cores and the heavier p block's d shells are correlated, and other cores are frozen. On 14 small reactions of ours, the local approximation was 0.014 eV (0.6% of their mean size) from canonical CCSD(T) on average, and at most 0.04 eV (3%), and bound every complex a little too weakly.", "water": "With outer waters, a water molecule's chemical potential is the step from (H₂O)₁₂ to (H₂O)₁₃, by the means of about 16 searches of each. Without them, it's that of one molecule in the continuum, at 55.34 mol/L.", "properties": "Charges, spins and Wiberg's bond orders are of ωB97M-V's orbitals in SMD, in intrinsic atomic orbitals that are built on the free atoms' Hartree–Fock orbitals. The frontier levels are that calculation's too, where the lowest empty one is often a diffuse state, and the dipole is about the centre of mass.", "tests": "Of 464 species that were searched again with twice the starts, 13 came out over 14 kJ/mol lower with outer waters, which is 2.5 powers of ten in a constant, and 13 as much higher. The largest fall was 25 kJ/mol. Of 925 searches of outer waters on ions that had several, 1 ended over 25 kJ/mol above their middle one, or the lower of two. Such a stray is left out, but wouldn't be noticed in a complex with a ligand, which nearly always has only one. In 189 reactions with no outer waters, ωB97M-V/def2-QZVPPD was 2.9 kJ/mol from the main method on average (4.2% of their free energies' mean size). In 189 reactions with no outer waters, ωB97M-V by Psi4 was 0.9 kJ/mol from the main method on average (1.3% of their free energies' mean size).", "runs": "The runs below include those on rival forms, whose warnings needn't apply to the forms that are used."}, "results": [{"model": "with 12 outer waters", "equation": "[Bi(H₂O)₈]³⁺ + NH₂OH ⇌ [Bi(NH₂OH)(H₂O)₇]³⁺ + H₂O", "known_error": "Against 553 binding constants that were measured, or follow from measured constants, ωB97M-V's values with 12 outer waters were 2.5 powers of ten off on average (50% of their mean size), with a mean error of +1.8. The other methods' average misses were: PBE0-D3(BJ) 3.3, r²SCAN-D4 2.9, CCSD(T) 2.5 (on 131). Between like-charged cases that differ only in the ion or the ligand, the 2741 changes were off by 67% of their measured mean size, and 92% of the 1754 of a power of ten or more had the right sign. Within one oxidation state, the 2708 changes were off by 67% of their measured mean size, and 92% of the 1736 of a power of ten or more had the right sign. The check of ωB97M-V, whose marks were 2 powers of ten, 50% and 85%, was missed. For the 270 with a ligand that we class, like this one, as binding by one donor, the mean error was +0.3, with a standard deviation of 1.9. For the 3 with this ion, the mean error was +3.4. Too few have this case's charges or this ligand to give an error for those.", "scatter": "Independent searches of one solute's outer waters scatter by about 6 kJ/mol, which here is a standard deviation of about 1.4 in the value.", "log₁₀ K of binding": {"ωB97M-V": 5.4, "PBE0-D3(BJ)": 4.5, "r²SCAN-D4": 4.8, "CCSD(T)": 6.2}, "agreement": "The 4 methods agree in sign, and span 1.7, or 31% of ωB97M-V's value. They share the structures and the model of the water, whose errors aren't in that spread."}, {"model": "with no outer waters", "equation": "[Bi(H₂O)₈]³⁺ + NH₂OH ⇌ [Bi(NH₂OH)(H₂O)₇]³⁺ + H₂O", "known_error": "Against 553 binding constants that were measured, or follow from measured constants, ωB97M-V's values with no outer waters were 9.3 powers of ten off on average (185% of their mean size), with a mean error of +9.3. The other methods' average misses were: PBE0-D3(BJ) 10.0, r²SCAN-D4 10.1, LC-ωPBE-D3(BJ) 10.4, CCSD(T) 9.1 (on 188). Between like-charged cases that differ only in the ion or the ligand, the 2741 changes were off by 121% of their measured mean size, and 93% of the 1754 of a power of ten or more had the right sign. Within one oxidation state, the 2708 changes were off by 120% of their measured mean size, and 93% of the 1736 of a power of ten or more had the right sign. The check of ωB97M-V, whose marks were 2 powers of ten, 50% and 85%, was missed. For the 270 with a ligand that we class, like this one, as binding by one donor, the mean error was +6.9, with a standard deviation of 5.1. For the 3 with this ion, the mean error was +9.9. Too few have this case's charges or this ligand to give an error for those.", "log₁₀ K of binding": {"ωB97M-V": 3.2, "PBE0-D3(BJ)": 4.0, "r²SCAN-D4": 4.1, "LC-ωPBE-D3(BJ)": 3.8, "CCSD(T)": 4.0}, "agreement": "The 5 methods agree in sign, and span 0.9, or 28% of ωB97M-V's value. They share the structures and the model of the water, whose errors aren't in that spread.", "in_another_continuum": {"ωB97M-V in C-PCM": 4.5}}], "free_energy's_parts_kJ_per_mol": {"ωB97M-V energy in a vacuum": -88.9, "ωB97M-V SMD solvation": 50.8, "B3LYP-D4 nuclear motion, with spin and symmetry": 20.0, "total with no outer waters": -18.1, "ωB97M-V change to the model with outer waters": -12.6, "total with 12 outer waters": -30.7}, "species": [{"species": "[Bi(H₂O)₈]³⁺", "spin": "singlet", "coordination_number": 8, "shape": "square antiprismatic", "bonds_to_the_centre": [{"donor": "H₂O", "B3LYP-D4_lengths_Å": [2.504, 2.509, 2.511, 2.514, 2.514, 2.516, 2.525, 2.53], "ωB97M-V_bond_orders": [0.24, 0.24, 0.23, 0.23, 0.23, 0.23, 0.23, 0.23]}], "ωB97M-V_charges_e": {"Bi": 1.86, "H₂O, on average": 0.14}, "most_positive_proton": {"on": "O", "ωB97M-V_charge_e": 0.435, "B3LYP-D4_bond_length_Å": 0.972}, "ωB97M-V_levels_eV": {"highest filled": -11.112, "lowest empty": 0.342}, "ωB97M-V_dipole_D": 4.78, "ωB97M-V_SMD_solvation_energy_kJ_per_mol": -1848.2, "CCSD_T1_diagnostic": 0.0111, "B3LYP-D4_zero_point_energy_kJ_per_mol": 506.8, "B3LYP-D4_symmetric_stretch_of_the_bonds_to_the_centre_cm⁻¹": 307, "symmetry_number": 8, "searched": {"relaxations by the learned potential": 264, "constitutions ranked by DFT": 14, "forms that DFT began to relax": 6}, "other_forms": [{"form": "[Bi(H₂O)₉]³⁺", "spin": "singlet", "shape": "tricapped trigonal prismatic", "donors": {"H₂O": 9}, "free_energy_above_it_with_no_outer_waters_kJ_per_mol": {"ωB97M-V": 1.1, "PBE0-D3(BJ)": 6.5, "r²SCAN-D4": 0.2, "LC-ωPBE-D3(BJ)": 7.2}}, {"form": "[Bi(H₂O)₇]³⁺", "spin": "singlet", "shape": "capped trigonal prismatic", "donors": {"H₂O": 7}, "free_energy_above_it_with_no_outer_waters_kJ_per_mol": {"ωB97M-V": 16.7, "PBE0-D3(BJ)": 12.4, "r²SCAN-D4": 18.5, "LC-ωPBE-D3(BJ)": 12.3}}], "forms_compared_with_outer_waters": {"about": "Each is from its own search, and as DFT left it. Their free energies are by ωB97M-V and the learned potential's vibrations, and are unsure by about 10 kJ/mol. ", "forms": [{"form": "[Bi(H₂O)₈]³⁺", "spin": "singlet", "shape": "square antiprismatic", "donors": {"H₂O": 8}, "free_energy_kJ_per_mol": 0}, {"form": "[Bi(H₂O)₈]³⁺", "spin": "singlet", "shape": "dodecahedral", "donors": {"H₂O": 8}, "free_energy_kJ_per_mol": 7}]}, "its_clusters_with_outer_waters": [{"hydrogen_bonds_given_to_the_outer_waters": 15, "hydrogen_bonds_taken_from_them": 6, "ωB97M-V_charge_on_them_e": 0.73, "B3LYP-D4_bonds_to_the_centre_Å": {"H₂O": [2.469, 2.471, 2.498, 2.564, 2.564, 2.583, 2.588, 2.599]}, "ωB97M-V_chemical_potential_less_that_with_no_outer_waters_kJ_per_mol": -25.7}, {"hydrogen_bonds_given_to_the_outer_waters": 16, "hydrogen_bonds_taken_from_them": 6, "ωB97M-V_charge_on_them_e": 0.73, "B3LYP-D4_bonds_to_the_centre_Å": {"H₂O": [2.464, 2.497, 2.508, 2.54, 2.566, 2.571, 2.582, 2.61]}, "ωB97M-V_chemical_potential_less_that_with_no_outer_waters_kJ_per_mol": -30.3}]}, {"species": "NH₂OH", "spin": "singlet", "the_ligands'_movable_protons_are_on": {"O on N": 1}, "most_positive_proton": {"on": "O", "ωB97M-V_charge_e": 0.421, "B3LYP-D4_bond_length_Å": 0.969}, "ωB97M-V_most_negative_donor's_charge_e": -0.55, "ωB97M-V_levels_eV": {"highest filled": -10.035, "lowest empty": 1.509}, "ωB97M-V_dipole_D": 0.78, "ωB97M-V_SMD_solvation_energy_kJ_per_mol": -21.9, "CCSD_T1_diagnostic": 0.0104, "B3LYP-D4_zero_point_energy_kJ_per_mol": 104.1, "symmetry_number": 1, "searched": {"relaxations by the learned potential": 132, "constitutions ranked by DFT": 2, "forms that DFT began to relax": 3}, "its_clusters_with_outer_waters": [{"hydrogen_bonds_given_to_the_outer_waters": 2, "hydrogen_bonds_taken_from_them": 2, "ωB97M-V_charge_on_them_e": -0.06, "ωB97M-V_chemical_potential_less_that_with_no_outer_waters_kJ_per_mol": 6.5}, {"hydrogen_bonds_given_to_the_outer_waters": 2, "hydrogen_bonds_taken_from_them": 2, "ωB97M-V_charge_on_them_e": -0.05, "ωB97M-V_chemical_potential_less_that_with_no_outer_waters_kJ_per_mol": 9.8}, {"hydrogen_bonds_given_to_the_outer_waters": 1, "hydrogen_bonds_taken_from_them": 2, "ωB97M-V_charge_on_them_e": -0.06, "ωB97M-V_chemical_potential_less_that_with_no_outer_waters_kJ_per_mol": 15.2}]}, {"species": "[Bi(NH₂OH)(H₂O)₇]³⁺", "spin": "singlet", "coordination_number": 8, "shape": "dodecahedral", "bonds_to_the_centre": [{"donor": "O on N of NH₂OH", "B3LYP-D4_lengths_Å": [2.306], "ωB97M-V_bond_orders": [0.43]}, {"donor": "H₂O", "B3LYP-D4_lengths_Å": [2.504, 2.515, 2.518, 2.553, 2.571, 2.621, 2.625], "ωB97M-V_bond_orders": [0.24, 0.24, 0.24, 0.21, 0.2, 0.18, 0.17]}], "ωB97M-V_charges_e": {"Bi": 1.82, "NH₂OH": 0.24, "H₂O, on average": 0.13}, "the_ligands'_movable_protons_are_on": {"amine N": 1}, "most_positive_proton": {"on": "O", "ωB97M-V_charge_e": 0.436, "B3LYP-D4_bond_length_Å": 0.972}, "ωB97M-V_levels_eV": {"highest filled": -10.597, "lowest empty": 0.37}, "ωB97M-V_dipole_D": 4.94, "ωB97M-V_SMD_solvation_energy_kJ_per_mol": -1788.4, "CCSD_T1_diagnostic": 0.0118, "B3LYP-D4_zero_point_energy_kJ_per_mol": 559.9, "symmetry_number": 1, "searched": {"relaxations by the learned potential": 528, "constitutions ranked by DFT": 86, "forms that DFT began to relax": 9}, "other_forms": [{"form": "[Bi(NH₂OH)(H₂O)₈]³⁺", "spin": "singlet", "shape": "tricapped trigonal prismatic", "donors": {"amine N of NH₂OH": 1, "H₂O": 8}, "the_ligands'_movable_protons_are_on": {"O on N": 1}, "free_energy_above_it_with_no_outer_waters_kJ_per_mol": {"ωB97M-V": 21.1, "PBE0-D3(BJ)": 26.2, "r²SCAN-D4": 23.2, "LC-ωPBE-D3(BJ)": 28.1}}, {"form": "[Bi(NH₂OH)(H₂O)₆]³⁺", "spin": "singlet", "shape": "pentagonal bipyramidal", "donors": {"O on N of NH₂OH": 1, "H₂O": 6}, "the_ligands'_movable_protons_are_on": {"amine N": 1}, "free_energy_above_it_with_no_outer_waters_kJ_per_mol": {"ωB97M-V": 6.8, "PBE0-D3(BJ)": 6.6, "r²SCAN-D4": 10.3, "LC-ωPBE-D3(BJ)": 3.9}}], "B3LYP-D4_harmonic_wavenumbers_cm⁻¹": "10i 27 39 61 66 70 82 87 103 105 112 127 131 138 140 144 148 155 169 181 187 193 202 209 227 231 243 253 259 283 352 357 379 411 424 437 440 441 462 486 528 540 546 586 598 1059 1197 1205 1521 1557 1564 1566 1571 1574 1575 1577 1586 1606 3299 3406 3460 3730 3733 3736 3741 3742 3748 3749 3809 3814 3816 3820 3822 3827 3829", "B3LYP-D4_atoms_Å": "Bi 0.000 0.000 0.000; N -1.259 -2.704 1.167; O -0.699 -2.197 0.001; H -0.701 -2.421 1.995; H -2.222 -2.357 1.304; O 0.658 -1.052 -2.175; O 0.492 2.158 1.411; O 2.438 -0.607 0.127; O -1.921 0.635 -1.500; O 0.495 -0.836 2.380; O 0.865 1.913 -1.568; O -2.122 0.102 1.416; H -1.286 -3.733 1.118; H 0.095 -0.744 -2.906; H 0.535 -2.016 -2.147; H 0.055 2.147 2.278; H 0.166 2.962 0.975; H 2.912 -0.111 0.815; H 2.898 -0.403 -0.705; H -1.622 0.866 -2.397; H -2.558 -0.091 -1.619; H 1.436 -1.008 2.547; H 0.206 -0.237 3.089; H 1.596 2.398 -1.151; H 1.235 1.564 -2.396; H -1.972 0.474 2.301; H -2.799 0.668 1.010", "forms_compared_with_outer_waters": {"about": "Each is from its own search, and as DFT left it. Their free energies are by ωB97M-V and the learned potential's vibrations, and are unsure by about 10 kJ/mol. ", "forms": [{"form": "[Bi(NH₂OH)(H₂O)₇]³⁺", "spin": "singlet", "shape": "dodecahedral", "donors": {"O on N of NH₂OH": 1, "H₂O": 7}, "the_ligands'_movable_protons_are_on": {"amine N": 1}, "free_energy_kJ_per_mol": 0}, {"form": "[Bi(NH₂OH)(H₂O)₆]³⁺", "spin": "singlet", "shape": "capped trigonal prismatic", "donors": {"O on N of NH₂OH": 1, "H₂O": 6}, "the_ligands'_movable_protons_are_on": {"amine N": 1}, "free_energy_kJ_per_mol": 17}, {"form": "[Bi(NH₂OH)(H₂O)₈]³⁺", "spin": "singlet", "shape": "capped square antiprismatic", "donors": {"amine N of NH₂OH": 1, "H₂O": 8}, "the_ligands'_movable_protons_are_on": {"O on N": 1}, "free_energy_kJ_per_mol": 18}]}, "its_clusters_with_outer_waters": [{"hydrogen_bonds_given_to_the_outer_waters": 16, "hydrogen_bonds_taken_from_them": 5, "ωB97M-V_charge_on_them_e": 0.68, "B3LYP-D4_bonds_to_the_centre_Å": {"O on N of NH₂OH": [2.25], "H₂O": [2.491, 2.513, 2.536, 2.553, 2.601, 2.687, 2.755]}, "ωB97M-V_chemical_potential_less_that_with_no_outer_waters_kJ_per_mol": -39.1}], "the_first_cluster's_B3LYP-D4_atoms_Å": "Bi 0.000 0.000 0.000; N -0.738 -2.811 1.361; O -0.594 -2.165 0.141; H -0.126 -2.381 2.080; H -1.731 -2.746 1.665; O 0.187 -1.112 -2.344; O -0.073 2.458 1.082; O 2.310 -1.017 -0.245; O -2.132 0.568 -1.283; O 0.791 -0.601 2.284; O 1.164 1.732 -1.800; O -1.974 0.259 1.533; H -0.489 -3.805 1.217; H -0.236 -0.499 -2.980; H -0.328 -1.957 -2.396; H -0.914 2.812 0.692; H 0.656 3.005 0.715; H 2.912 -0.856 0.521; H 2.749 -0.709 -1.072; H -1.848 0.816 -2.197; H -2.657 -0.270 -1.370; H 1.776 -0.662 2.371; H 0.474 0.087 2.922; H 1.549 2.496 -1.316; H 1.911 1.234 -2.191; H -1.721 0.473 2.450; H -2.569 -0.532 1.560; O 3.425 -3.692 2.316; H 4.266 -4.171 2.364; H 3.092 -3.841 1.399; O -0.107 -4.971 -0.477; H 0.817 -4.619 -0.449; H -0.021 -5.932 -0.563; O 3.456 -0.994 2.191; H 4.179 -0.540 2.649; H 3.581 -1.970 2.330; O 2.801 -0.275 -2.791; H 1.984 -0.791 -2.956; H 3.436 -0.517 -3.482; O -3.371 -1.855 -1.434; H -2.694 -2.472 -1.809; H -4.163 -1.962 -1.981; O -3.430 -2.007 1.297; H -3.547 -2.024 0.315; H -4.303 -2.164 1.686; O -1.315 -3.417 -2.410; H -0.918 -4.045 -1.754; H -1.411 -3.913 -3.237; O -0.395 1.432 3.569; H -0.222 2.036 2.807; H -0.179 1.919 4.377; O 2.020 3.794 -0.166; H 2.903 3.744 0.233; H 1.914 4.721 -0.436; O 2.360 -3.788 -0.246; H 3.013 -4.054 -0.912; H 2.289 -2.805 -0.329; O -2.475 3.048 -0.056; H -2.481 3.711 -0.763; H -2.510 2.180 -0.519; O -0.829 1.202 -3.557; H -0.097 1.654 -3.076; H -1.016 1.718 -4.355"}], "run_times": ["a search by a learned potential (OrbMol-v2, with a cheap continuum), with single points by B3LYP-D4 in C-PCM water in PySCF, 4 runs (3 to 30 atoms): 18 to 718 s each on 8 vCPUs (AMD EPYC, Intel Xeon).", "relaxation of the likeliest forms by B3LYP-D4 in C-PCM water, in PySCF, 2 runs (28 to 30 atoms): 1,050 to 1,274 s each on 8 vCPUs (AMD EPYC).", "a search by a learned potential (OrbMol-v2, with a cheap continuum), with single points and forces by B3LYP-D4 in C-PCM water in PySCF, 3 runs (28 to 30 atoms): 463 to 1,056 s each on 8 vCPUs (AMD EPYC).", "relaxation of the likeliest forms by B3LYP-D4 in C-PCM water, in PySCF, 2 runs (3 to 5 atoms): 17 to 33 s each on 4 vCPUs (AMD EPYC).", "vibrations by B3LYP-D4 in C-PCM water, in PySCF, 2 runs (3 to 5 atoms): 5 to 11 s each on 4 vCPUs (AMD EPYC).", "def2-TZVPD single points in PySCF, in four functionals in SMD water, and in ωB97M-V also in C-PCM and a vacuum, 11 runs (3 to 30 atoms): 11 to 1,206 s each on 4 vCPUs (AMD EPYC, Intel Xeon).", "vibrations by B3LYP-D4 in C-PCM water, in PySCF, 6 runs (22 to 30 atoms): 353 to 1,214 s each on 16 vCPUs (AMD EPYC, Intel Xeon).", "a search of outer waters by a learned potential (OrbMol-v2, with a cheap continuum), 10 runs (41 to 66 atoms): 557 to 1,553 s each on 32 vCPUs (AMD EPYC, Intel Xeon).", "relaxation with outer waters by B3LYP-D4 in C-PCM water, in PySCF, 9 runs (41 to 64 atoms): 406 to 1,197 s each on 16 vCPUs (AMD EPYC, Intel Xeon).", "def2-TZVPD single points in PySCF, in three functionals in SMD water, 7 runs (60 to 66 atoms): 788 to 1,324 s each on 32 vCPUs (AMD EPYC, Intel Xeon).", "vibrations with outer waters by B3LYP-D4 in C-PCM water, in PySCF, 12 runs (41 to 63 atoms): 809 to 2,723 s each on 32 vCPUs (AMD EPYC, Intel Xeon).", "def2-TZVPD single points in PySCF, in three functionals in SMD water, 3 runs (41 atoms): 702 to 901 s each on 8 vCPUs (AMD EPYC, Intel Xeon).", "relaxation with outer waters by B3LYP-D4 in C-PCM water, in PySCF (66 atoms): 898 s on 32 vCPUs (AMD EPYC)."]}